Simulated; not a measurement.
{"material": "amorphous Si₇₈B₂₂ oxynitride with 43% N", "nominal_atomic_percent": {"B": 8.61, "N": 26.17, "O": 34.7, "Si": 30.52}, "how_its_cells_were_made": "The learned potential PET-MAD-S 1.6 cooled 6 melts of about 100 atoms (starting temperature 3700 to 4500 K) at 100 to 120 K/ps, with its pressure corrected to DFT's, to 45% of their starting temperature, and then to 300 K in a few ps. VASP, in r²SCAN+rVV10 without spin, then relaxed each glass's atoms and volume at 0 K. Springs kept the hot anions from pairing. So fast a quench leaves more disorder than a real glass has, and the composition may really crystallise or unmix.", "caution": "Some of these results are doubtful; see the notes after them.", "cell": "Number 6 of 6. One cell's values scatter about the glass's.", "atoms_in_the_cell": {"B": 9, "N": 27, "O": 35, "Si": 31}, "structure": {"method": "A learned potential's quench, last relaxed in r²SCAN+rVV10 by our DFT code.", "cubic_cell_side_angstrom": 10.54, "positions_angstrom": {"B": [[7.53, 7.77, 5.3], [8.77, 0.35, 7.87], [8.67, 4.42, 8.44], [1.3, 3.72, 10.27], [5.76, 9.45, 5.66], [9.38, 6.02, 10.41], [10.44, 0.0, 10.36], [4.62, 1.88, 9.48], [1.55, 9.46, 5.41]], "N": [[5.23, 10.43, 6.46], [1.5, 4.14, 8.93], [2.87, 6.53, 9.02], [1.96, 6.42, 4.24], [10.08, 9.11, 10.45], [3.25, 7.12, 6.22], [4.88, 8.3, 8.3], [10.52, 3.64, 0.36], [7.82, 3.73, 4.56], [8.92, 6.73, 1.19], [10.23, 2.09, 5.28], [0.11, 6.51, 9.75], [2.27, 3.54, 0.78], [4.58, 4.98, 4.71], [0.55, 8.1, 2.42], [5.1, 2.74, 0.04], [5.17, 0.54, 9.26], [8.0, 6.53, 4.41], [9.56, 1.04, 0.29], [8.71, 1.56, 2.93], [9.84, 0.03, 7.11], [6.23, 8.64, 4.75], [8.07, 5.01, 7.19], [4.57, 7.0, 3.3], [0.65, 8.43, 5.85], [7.79, 0.51, 8.68], [5.14, 5.48, 7.39]], "O": [[7.0, 7.28, 6.53], [8.65, 5.2, 9.61], [2.99, 3.97, 6.72], [9.11, 3.12, 8.65], [6.62, 1.27, 4.66], [2.46, 10.33, 2.18], [4.29, 4.44, 2.08], [1.61, 0.17, 5.88], [2.8, 8.86, 10.44], [6.64, 5.34, 2.41], [6.85, 7.9, 2.34], [5.15, 2.73, 6.25], [1.27, 2.0, 7.53], [4.0, 1.0, 4.39], [3.58, 2.34, 8.73], [3.89, 1.78, 2.02], [0.21, 0.03, 3.43], [0.6, 5.18, 2.42], [4.94, 9.79, 2.64], [6.35, 2.66, 2.52], [0.75, 2.5, 2.84], [6.78, 6.66, 9.1], [6.98, 0.77, 0.83], [0.92, 6.05, 7.07], [2.48, 6.63, 1.35], [9.29, 8.08, 7.91], [8.74, 9.52, 1.99], [3.01, 10.27, 8.1], [1.12, 0.34, 9.84], [2.33, 9.15, 4.31], [1.16, 8.63, 8.44], [7.86, 3.1, 0.39], [6.71, 9.04, 10.22], [8.54, 8.77, 5.48], [4.81, 7.23, 0.25]], "Si": [[10.35, 8.08, 9.13], [3.85, 3.17, 1.2], [8.09, 5.05, 5.38], [10.27, 1.58, 3.74], [0.87, 3.7, 1.82], [9.69, 8.32, 1.39], [4.54, 4.26, 6.26], [1.35, 9.52, 3.02], [1.32, 5.8, 8.67], [9.29, 2.7, 10.26], [1.54, 6.97, 5.86], [6.77, 6.1, 7.57], [6.71, 0.05, 9.82], [3.64, 6.47, 4.65], [7.73, 6.54, 2.59], [5.83, 7.81, 9.67], [9.7, 8.91, 6.55], [4.01, 6.84, 7.72], [2.37, 3.08, 7.93], [1.4, 6.58, 2.61], [3.81, 0.42, 2.85], [5.21, 1.34, 5.42], [5.16, 5.34, 3.09], [6.51, 2.46, 0.95], [5.56, 8.38, 3.18], [2.06, 9.68, 9.25], [7.44, 2.37, 3.76], [8.58, 0.53, 1.62], [3.18, 7.27, 0.04], [4.58, 9.99, 8.02], [0.44, 1.2, 6.39]]}}, "density": {"method": "The volume that VASP's r²SCAN+rVV10 gave after the learned potential's quench.", "known_error": "It was 4% from the measured density (root mean square) in 45 oxide glasses and dense films.", "g_per_cm3": 2.7}, "thermal_conductivity": {"method": "Calculated by the harmonic theory of Allen and Feldman, in r²SCAN+rVV10 without spin, by our plane-wave PAW DFT code. That relaxed the cell's atoms again at its volume, to 0.003 eV/Å, and found its force constants by perturbation theory, at 500 eV and Γ. They were interpolated to 4×4×4 wavevectors, with the long-ranged forces of the Born charges. A mode's diffusivity sums its couplings to the others by the heat flux, and we gave that sum's delta function a Gaussian's standard deviation of 1.7 meV, which is four spacings of the lower half of the modes. The modes have Bose–Einstein statistics, and the structure is frozen at every temperature. Anharmonicity, the long free paths of sound waves, any electrons' heat and a film's interfaces are left out.", "known_error": "It usually reads low, and it failed its check on films. For about 55 bulk oxide glasses at room temperature, it gave a median 0.8 of the measured value, and 0.65 to 1.1 for eight in ten. About a quarter of those were measured as diffusivities, which we multiplied by our own heat capacities. For 19 oxide and nitride films the median was 0.8 too, but that range was 0.5 to 1.6, and it predicted the changes between one laboratory's films no better than assuming none. In–Zn and In–Ga–Zn oxides read 0.45 to 0.75, and no oxide of Hf or Zr could be checked. Other temperatures are nearly unchecked, and the cold values can be much lower still, as Si₃N₄'s was at 100 K.", "cautions": ["Some of these results are doubtful; see the notes after them."], "at_300_k_w_per_m_k": 1.12, "along_x_y_and_z_at_300_k_w_per_m_k": [1.06, 1.17, 1.13], "by_temperature_w_per_m_k": {"100 K": 0.448, "150 K": 0.695, "200 K": 0.88, "250 K": 1.02, "300 K": 1.12, "400 K": 1.27, "500 K": 1.36, "600 K": 1.41}, "notes_on_the_results": {"cautions": ["In this cell, halving or doubling the Gaussian changes the value at 100 K by 11%."]}}, "dielectric_response": {"method": "Perturbation theory in r²SCAN+rVV10 by our DFT code, on a shifted 2×2×2 mesh, with the ions' part from the harmonic modes at Γ. One soft mode can dominate that part in a cell.", "known_error": "These weren't themselves checked against measurements. In 356 oxide cells both constants were a median 2% above those of a method in VASP, whose static constant erred by about 25% against measured oxides. That one was 1.6 to 1.8 times too high for five of nine films with much La or Zr, and only 0.4 to 0.6 of the four highest measured constants, those of Nb₂O₅, SrTa₂O₆, LaLuO₃ and a bismuth borate.", "electronic_dielectric_constant": 3.07, "static_dielectric_constant": 5.94, "mean_born_charges_e": {"B": 2.15, "N": -2.14, "O": -1.82, "Si": 3.29}}, "notes_on_the_results": {"caution": ["In this cell, as last relaxed in r²SCAN+rVV10 by our DFT code, boron has only two neighbours within 2 Å at 2 of 9 sites. The learned potential's fast quench often leaves such atoms, which a real glass needn't have. In r²SCAN+rVV10, cells with them typically have a harmonic mode at 1,800 to 2,100 cm⁻¹, which cells without them lack."]}, "run_times": ["r²SCAN+rVV10 relaxation, perturbation theory with a field and Allen–Feldman sums in our DFT code (102 atoms): 331 s on 16 vCPUs (AMD EPYC)."]}